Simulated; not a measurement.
{"formula": "ScNb2Si2", "space_group": "P4/mbm", "property": "electric field gradients and quadrupole couplings", "method": {"name": "r²SCAN", "program": "dft", "known_error": "In our tests on 74 crystals, 83 quadrupole couplings of various elements lay typically 10% from the measured ones, and within 25% four times in five, though small ones can be far off."}, "notes": ["The gradients are for atoms at rest. Vzz is the tensor's principal value of largest size. A coupling is the size of eQVzz/h, for the isotope's tabulated quadrupole moment Q (Stone, IAEA, INDC(NDS)-0833, 2021)."], "caution": "Some of these results are doubtful; see the notes after them.", "structure": {"cell": {"a": 6.898, "c": 3.455}, "sites": [["Sc", "2a", 0, 0, 0], ["Nb", "4h", 0.169, 0.669, 0.5], ["Si", "4g", 0.3754, 0.8754, 0]], "relaxed_in": "r²SCAN", "starting_structure": "a calculated one from the Alexandria database"}, "values": {"sites": {"Sc": {"Vzz_1e21_V_per_m2": -1.11, "asymmetry": 0.0, "isotope": "45Sc", "quadrupole_coupling_size_MHz": 5.93, "highest_NQR_line_MHz": 1.27}, "Nb": {"Vzz_1e21_V_per_m2": 1.38, "asymmetry": 0.79, "Vzz_axis": "at right angles to c", "isotope": "93Nb", "quadrupole_coupling_size_MHz": 10.7, "highest_NQR_line_MHz": 1.68}, "Si": {"Vzz_1e21_V_per_m2": 1.4, "asymmetry": 0.45}}}, "ground_state": {"method": "r²SCAN", "program": "dft", "energy_above_hull_meV_per_atom": 34, "magnetic_order": "none"}, "notes_on_the_results": {"notes": ["By Löwdin's projections, Nb's d orbitals hold 4.57 electrons, and dxy + dx²−y² − (dxz + dyz)/2 − dz² is −0.10, with z along the axis of Vzz. These counts move charge from anions to cations, so they compare only between sites with like neighbours, and to about 0.03 electron. A positive imbalance makes Vzz more positive, but uneven p orbitals, which aren't counted, often outweigh it.", "At Sc and Si, a coarser mesh of k-points may change the gradient by up to a quarter, or by 0.04 × 10²¹ V/m² where it is small."]}, "run_times": {"this_property": ["r²SCAN single point with electric field gradients (10 atoms, 2,400 k-points): 15 s on 16 vCPUs (AMD EPYC).", "r²SCAN single point with electric field gradients (10 atoms, 1,152 k-points): 19 s on 4 vCPUs (AMD EPYC).", "r²SCAN single point (10 atoms, 500 k-points): 17 s on 4 vCPUs (AMD EPYC).", "Together these used 6.4 vCPU-minutes."]}}